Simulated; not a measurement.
{"formula": "SrTeS3", "space_group": "Pnma", "property": "refractive index and optical absorption", "method": {"name": "r²SCAN+rVV10 by independent particles, moved to HSE06's gap, without excitons, local fields, phonons or spin–orbit coupling", "program": "dft", "known_error": "In our tests on 54 crystals with direct gaps over 1.2 eV, it missed the refractive index measured below the gap by 3% on average, while Abbe numbers were about a quarter too high, and absorption near the edge was often only half the measured."}, "notes": ["Local fields, which are strong in a molecule or a molecular ion, would lower the index most along its bonds, and can halve the birefringence. If p, d or f levels of Te form a band edge, spin–orbit coupling mixes them, which can brighten a weak or forbidden transition, though not one that parity forbids, and can shrink the spread between polarisations.", "The onsets share the error of HSE06's gap. In our tests on 150 semiconductors to which it gave 1 to 4 eV, HSE06 missed the measured gap by 0.3 eV on average, and was up to about 1 eV too narrow in ionic ones.", "The remaining notes are on the crystal's structure and ground state.", "The gap in r²SCAN+rVV10 is typically 20 to 30% too narrow, by our tests."], "caution": "Some of these results are doubtful; see the notes after them.", "structure": {"cell": {"a": 7.373, "b": 6.905, "c": 10.352}, "sites": [["Sr", "4c", 0.2346, 0.25, 0.0916], ["Te", "4c", 0.4615, 0.25, 0.7584], ["S", "4c", 0.1077, 0.25, 0.5396], ["S", "8d", 0.1153, 0.5147, 0.8414]], "relaxed_in": "r²SCAN+rVV10", "starting_structure": "a calculated one from the Open Quantum Materials Database"}, "values": {"refractive_index_at_long_wavelengths": 2.55, "electronic_permittivity": 6.51, "refractive_index_at_589_nm": 2.78, "refractive_index_at_589_nm_by_polarisation": {"along a": 2.63, "along b": 2.89, "along c": 2.8}, "birefringence_at_long_wavelengths": 0.186, "birefringence_at_589_nm": 0.251, "abbe_number": null, "onset_of_direct_absorption_at_1_per_μm_eV": 2.99, "onset_above_band_gap_eV": 0.53, "onset_of_direct_absorption_at_10_per_μm_eV": 3.15, "direct_absorption_at_589_nm_per_μm": 0, "efficiency_of_an_ideal_solar_cell_0.5_μm_thick_by_direct_absorption_percent": 3.8}, "ground_state": {"method": "r²SCAN+rVV10", "program": "dft", "energy_above_hull_meV_per_atom": 41, "magnetic_order": "none"}, "notes_on_the_results": {"notes": ["Every transition is moved up by 0.65 eV, which makes the least direct gap 2.89 eV, as in HSE06. The band gap in HSE06 is 2.46 eV, and without phonons nothing is absorbed between the two.", "The transition across r²SCAN+rVV10's least direct gap, at Γ, is forbidden or nearly so: its Kane energy 2|p|²/m is under 0.01 eV. The first transition at that point whose mean Kane energy is 1 eV or more lies 0.25 eV higher.", "Some polarisation reaches 1 per μm at 2.97 eV, and at 3.06 eV all of them do, a spread of 0.08 eV. By axis, it is first reached at 3.06 eV along a, 3.04 eV along b and 2.97 eV along c.", "Up to 10 eV, the mean ε₂, smoothed by 0.1 eV, has peaks of 7.8 at 3.5 eV, 8.3 at 4.7 eV, 7.2 at 5.9 eV and 8.9 at 7.3 eV.", "The mean index rises by 0.2259 from 656 to 486 nm, for an Abbe number of 7.9, which doesn't count, since with phonons the crystal would absorb some of that light across its indirect gap.", "Sunlight (AM1.5G) offers 6.7 mA/cm² above the band gap of 2.46 eV, of which a film 500 nm thick on a mirror, with no reflection at its front, absorbs 1.9 by direct transitions. With only the radiative loss of a perfect absorber with that gap, a film's efficiency would be 3.8%. With so indirect a gap a real film also absorbs with a phonon's help, as silicon does, and could be far more efficient.", "Spin–orbit coupling, which is left out, narrows the least direct gap by 0.09 eV, and may move the onsets by as much.", "The remaining notes are on the crystal's structure and ground state.", "The crystal lies 41 meV per atom above another structure of this formula, one built by analogy with a form of SrSnS₃, in space group P2_12_12_1."]}, "run_times": {"this_property": ["HSE06 single point with band energies (20 atoms, 24 k-points, bands at 6 k-points): 24 s on 32 vCPUs (AMD EPYC).", "r²SCAN+rVV10 single point with independent-particle optics (20 atoms, 36 k-points, 18-point k-mesh for the optics, 203 bands, k·p interpolation between the k-points): 1.9 min on 4 vCPUs (AMD EPYC).", "r²SCAN+rVV10 single point with independent-particle optics (20 atoms, 36 k-points, 1 k-point for the optics, 56 empty bands): 45 s on 4 vCPUs (AMD EPYC).", "Together these used 23 vCPU-minutes."]}}